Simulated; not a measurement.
{"series": "W in the voids of amorphous diborides", "what_changes": "the metal", "about": "These values are gathered from the members' own records, and the series may have further members that aren't given here. A pair of members is compared in the methods that have both. The methods disagree on it if two put it in opposite orders, each by more than any stated margin, and it's otherwise too close to tell if one is within that margin. Signs are counted likewise. A percentage is null where the mean size is within the margin. Agreement between methods doesn't show that they're right.", "quantities": [{"quantity": "the mean solution energy of an extra atom that was put into a void, against its element, in eV", "methods_and_checks": ["Plane-wave PAW DFT, on paths that a learned potential proposed, in cells of 100 to 120 atoms that learned potentials quenched. The other methods are single points on them, and PBEsol's and RPBE's are scaled to their own volumes. This missed its check. It rests on three loose measurements of Cu's activation energy, with a mark of 25% on average. The last probably includes the energy of solution, and our mean top over the element is 58% under it. We found no value that we could use for amorphous Ta–N, Ta–Si–N, Ti–Si–N, W–N or a carbide. In 32 scored cases in metallic glasses the same barrier was on average 53% off, and too low in all. So these single hops' barriers and rates shouldn't be taken for those of long-range diffusion. No solution energy was checked. Sites differ, so in nitrides and carbides a case's mean solution energy has a standard error of about 0.24 eV (34% of its typical size), and its mean barrier one of 0.23 eV (18%). In other hosts those are 0.16 eV (26%) and 0.18 eV (16%)."], "members": [{"member": "amorphous TiB₂", "note": "In 3 of 6 places it took a host atom's site. Its record has doubts on 3 of 6 places.", "PBEsol": -0.9, "RPBE": -0.57}, {"member": "amorphous TaB₂", "note": "In 2 of 6 places it took a host atom's site. Its record has doubts on 2 of 6 places.", "PBEsol": 0.21, "RPBE": 0.45}]}, {"quantity": "the mean barrier of the lowest single hop that was found from where it came to rest, in eV", "methods_and_checks": ["Plane-wave PAW DFT, on paths that a learned potential proposed, in cells of 100 to 120 atoms that learned potentials quenched. The other methods are single points on them, and PBEsol's and RPBE's are scaled to their own volumes. This missed its check. It rests on three loose measurements of Cu's activation energy, with a mark of 25% on average. The last probably includes the energy of solution, and our mean top over the element is 58% under it. We found no value that we could use for amorphous Ta–N, Ta–Si–N, Ti–Si–N, W–N or a carbide. In 32 scored cases in metallic glasses the same barrier was on average 53% off, and too low in all. So these single hops' barriers and rates shouldn't be taken for those of long-range diffusion. No solution energy was checked. Sites differ, so in nitrides and carbides a case's mean solution energy has a standard error of about 0.24 eV (34% of its typical size), and its mean barrier one of 0.23 eV (18%). In other hosts those are 0.16 eV (26%) and 0.18 eV (16%)."], "members": [{"member": "amorphous TiB₂", "note": "In 3 of 6 places it took a host atom's site. Its record has doubts on 3 of 6 places.", "r²SCAN": 2.78, "PBEsol": 2.73, "RPBE": 2.6}, {"member": "amorphous TaB₂", "note": "In 2 of 6 places it took a host atom's site. Its record has doubts on 2 of 6 places.", "r²SCAN": 3.0, "PBEsol": 3.04, "RPBE": 2.85}], "agreement": {"margin": 0.05, "all methods": {"on_each_member's_sign": {"agree": 2, "disagree": 0}, "on_each_pair's_order": {"agree": 1, "disagree": 0}}, "PBEsol against r²SCAN": {"on_each_member's_sign": {"agree": 2, "disagree": 0}, "on_each_pair's_order": {"agree": 1, "disagree": 0}, "mean_difference": -0.005, "mean_absolute_difference_as_percent_of_the_mean_size": 1.6, "mean_absolute_difference_in_changes_between_members_as_percent_of_their_mean_size": 40.9}, "RPBE against r²SCAN": {"on_each_member's_sign": {"agree": 2, "disagree": 0}, "on_each_pair's_order": {"agree": 1, "disagree": 0}, "mean_difference": -0.165, "mean_absolute_difference_as_percent_of_the_mean_size": 5.7, "mean_absolute_difference_in_changes_between_members_as_percent_of_their_mean_size": 13.6}}}, {"quantity": "the mean energy at that hop's top, against the guest's element, in eV", "methods_and_checks": ["Plane-wave PAW DFT, on paths that a learned potential proposed, in cells of 100 to 120 atoms that learned potentials quenched. The other methods are single points on them, and PBEsol's and RPBE's are scaled to their own volumes. This missed its check. It rests on three loose measurements of Cu's activation energy, with a mark of 25% on average. The last probably includes the energy of solution, and our mean top over the element is 58% under it. We found no value that we could use for amorphous Ta–N, Ta–Si–N, Ti–Si–N, W–N or a carbide. In 32 scored cases in metallic glasses the same barrier was on average 53% off, and too low in all. So these single hops' barriers and rates shouldn't be taken for those of long-range diffusion. No solution energy was checked. Sites differ, so in nitrides and carbides a case's mean solution energy has a standard error of about 0.24 eV (34% of its typical size), and its mean barrier one of 0.23 eV (18%). In other hosts those are 0.16 eV (26%) and 0.18 eV (16%)."], "members": [{"member": "amorphous TiB₂", "note": "In 3 of 6 places it took a host atom's site. Its record has doubts on 3 of 6 places.", "r²SCAN": 2.23, "PBEsol": 1.82, "RPBE": 2.03}, {"member": "amorphous TaB₂", "note": "In 2 of 6 places it took a host atom's site. Its record has doubts on 2 of 6 places.", "r²SCAN": 3.56, "PBEsol": 3.25, "RPBE": 3.3}], "agreement": {"margin": 0.05, "all methods": {"on_each_member's_sign": {"agree": 2, "disagree": 0}, "on_each_pair's_order": {"agree": 1, "disagree": 0}}, "PBEsol against r²SCAN": {"on_each_member's_sign": {"agree": 2, "disagree": 0}, "on_each_pair's_order": {"agree": 1, "disagree": 0}, "mean_difference": -0.36, "mean_absolute_difference_as_percent_of_the_mean_size": 12.4, "mean_absolute_difference_in_changes_between_members_as_percent_of_their_mean_size": 7.5}, "RPBE against r²SCAN": {"on_each_member's_sign": {"agree": 2, "disagree": 0}, "on_each_pair's_order": {"agree": 1, "disagree": 0}, "mean_difference": -0.23, "mean_absolute_difference_as_percent_of_the_mean_size": 7.9, "mean_absolute_difference_in_changes_between_members_as_percent_of_their_mean_size": 4.5}}}]}